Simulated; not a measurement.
{"formula": "CaCr2O4", "space_group": "Pmmn", "property": "magnetic ground state among collinear orders", "method": {"name": "r²SCAN+U (U = 1 eV on Cr)", "program": "dft", "known_error": "On oxides and halides with a U in our tests, it told rightly whether a magnet has a net moment or is an antiferromagnet in 158 of 184, missed measured ordered moments by 0.3 μB on average, and gave an order to 10 of 11 that really have none. Its competing phases and elements may have used one too. Put on one zero, their energies agreed within 0.13 meV per atom in nine of ten, but about one magnetic run in fifty ended in another state."}, "notes": ["The moments are spins alone, and a site's is that within a sphere whose radius is about 0.4 of its atom's shortest bond.", "A label such as Cr1 counts that element's sites, in the structure's order.", "A real form can lie above another if it is made at high pressure or temperature. DFT can also misrank two forms, as r²SCAN puts rutile above anatase, and hcp Co above bcc.", "In our tests on oxides, the gap in r²SCAN with a U missed measured ones by 0.5 eV on average, and was about as often too wide as too narrow."], "caution": "Some of these results are doubtful; see the notes after them.", "structure": {"origin_choice": 2, "cell": {"a": 5.852, "b": 11.034, "c": 5.075}, "sites": [["Ca", "2a", 0.25, 0.25, 0.1488], ["Ca", "2b", 0.25, 0.75, 0.4619], ["Cr", "4c", 0, 0, 0], ["Cr", "4e", 0.25, 0.0088, 0.5101], ["O", "4e", 0.25, 0.0985, 0.8439], ["O", "4e", 0.25, 0.5881, 0.18], ["O", "8g", 0.0031, 0.6006, 0.6647]], "relaxed_in": "r²SCAN+U (U = 1 eV on Cr)", "starting_structure": "a measured one from the Crystallography Open Database"}, "values": {"magnetic_order": "antiferromagnetic", "kind_of_order_is_decided_in_this_method": true, "net_moment_μB_per_formula_unit": 0.0, "site_moments_μB": {"Cr1": [2.43, -2.43], "Cr2": [2.39, -2.39]}, "list_of_orders": [{"order": "the ground state's order (spins opposed in all of the Cr1–Cr2 pairs at 2.92 Å, none at 2.97 Å, all of the Cr2–Cr2 pairs at 5.29 Å and all of the Cr1–Cr1 pairs at 5.49 Å)", "energy_meV_per_magnetic_atom": -36}, {"order": "spins opposed in all of the Cr1–Cr2 pairs at 2.92 Å, none at 2.97 Å, none of the Cr2–Cr2 pairs at 5.29 Å and none of the Cr1–Cr1 pairs at 5.49 Å", "energy_meV_per_magnetic_atom": -36}, {"order": "spins opposed in half of the Cr1–Cr2 pairs at 2.92 Å, half at 2.97 Å, all of the Cr2–Cr2 pairs at 5.29 Å and all of the Cr1–Cr1 pairs at 5.49 Å", "energy_meV_per_magnetic_atom": -32}, {"order": "parallel spins", "energy_meV_per_magnetic_atom": 0}]}, "measured": ["The measured magnetic order is antiferromagnetic, in a coplanar 120° helical pattern, on a single crystal (quoted by Johnston, arXiv:2005.09636, 2020).", "A real order can be non-collinear, or repeat over a longer distance than any of the few arrangements that are calculated."], "ground_state": {"method": "r²SCAN+U", "program": "dft", "energy_above_hull_meV_per_atom": 11}, "notes_on_the_results": {"notes": ["By their coarse meshes of k-points, the list's energies can be several meV off.", "The crystal lies 11 meV per atom above another structure of this formula, a measured one (COD 2002210) in space group Pnma.", "Spins are opposed in all of the Cr1–Cr2 pairs at 2.89 Å and in none of the Cr1–Cr1 pairs at 2.93 Å.", "This is the lowest state found from 44 collinear starts. The list's distances and energies, per Cr, are from rougher runs with fewer k-points, on the structure relaxed from parallel spins. With the two compared states relaxed and with the full k-points, this state lies 42 meV per Cr below parallel spins. The list leaves out further states, from −32 up."]}}